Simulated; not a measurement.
{"film": "amorphous In–Ga oxide (In:Ga = 1:5)", "defect": "one added Cl", "series": "Added Cl atoms in amorphous In–Ga oxide (In:Ga = 1:5), from site to site", "method": "Plane-wave PAW DFT in our DFT code, at the one k-point (¼, ¼, ¼) and at the film's own fixed lattice. r²SCAN found the structures, with the middle of a smooth cutoff at 330 eV in the searches and then at 540 eV. HSE06, DD-PBE0 and HISS are single points at those structures, at 510 eV. DD-PBE0 has 1/ε∞ = 0.298 of exact exchange, by the film's calculated ε∞, and HISS is a double range-separated hybrid. An even number of electrons was relaxed without spin, and then tested for a lower magnetic state in r²SCAN, but not in the hybrids. \"HSE06, relaxed\" is no single point, but has each structure converged again in HSE06. At each charge DFT relaxed starting structures about the site. Where a first round of those gave a form of the wanted sort, with an even number of electrons, a learned potential proposed more. The lowest form of that sort was taken, which needn't be the lowest in the cell. Where hops were searched, it then settled, step by step, into any lower minimum that it reaches with its charge kept, either over less than 0.2 eV or, if that minimum is no hop away, by a way no higher than its lowest hop. The film wasn't annealed about it. Only the ion Cl⁻ was searched, between the film's atoms or in the place of an O that it pushes out. The first starts lay within about 3.5 Å of the chosen O, and were followed wherever they relaxed to. A formation energy has the Fermi level at the same method's conduction edge, counts Cl from ½Cl₂ at rest, and has Kumagai and Oba's correction for a charge's images. The edges are from a 2×2×2 mesh through Γ. Electrons that spread over more than a quarter of the atoms are the band's, and give no value. Atoms' charges and spins, lengths and harmonic wavenumbers are r²SCAN's, the last with all but the defect's own atoms held. A free energy adds the ideal gases, those atoms' modes and an O₂'s spin states, less the chosen O's three modes for each O of the film that those atoms include or replace, and no other change in the film's vibrations or edges. To see whether the glass itself had relaxed, each of r²SCAN's forms was undone and relaxed, which can miss a gain. A form one hop away wasn't, and may include one. It's the end of a hop that was recorded, and others may end lower. In, Ga and Zn count as bonded to O, F or N within 2.65, 2.35 and 2.5 Å, and to Cl within 0.35 more. Two anions are bonded within 2.1 Å, or 2.3 with Cl. A metal's count of O leaves out an added O₂. Its bond to O is broken or made if it passes that length by 0.15 Å on both sides. Coordinates are in Å from the middle of the defect's anions, or from the O that has most of a lone hole, as are a form's distances to the chosen site and to other forms. The film's change leaves out any atom that is added or taken out, with its bonds.", "film's_making": "The film is modelled by 8 cubic, periodic and stoichiometric cells of 180 atoms, with no surface and no hydrogen of their own. A learned potential cooled each from a melt, at 10 K/ps from 1,900 to 700 K, at no pressure. r²SCAN relaxed the cells to zero pressure, though a cube keeps a shear stress of about 1 GPa, and aged them: it put a vacancy (neutral, and +2) or a proton at each O, or a hydride beside each metal atom, relaxed, undid that and relaxed again, and kept any form that was over 0.04 eV lower with no O–O or metal–metal bond. A wider search can still find lower ones. A sputtered or ALD film isn't made so, and its structure may differ.", "known_errors": "At 30 sites of ten such defects in three compositions, r²SCAN's search was repeated with up to twice the starts and other random shakes. Of their 55 forms, 51 kept their energy within 0.05 eV. The other four differed by 0.3 to 0.5 eV (20 to 35% of r²SCAN's mean gap), two each way, so a search can miss a lower form. In cells four times as large, relaxed again in r²SCAN at the lower cutoff and with no new search, 55 formation energies moved by 0.13 eV, and 39 levels by 0.12 (root mean squares; both about 9% of that gap). Those of charged added O, of two holes and of two trapped electrons moved by up to 0.5. At the same structures, 16 r²SCAN levels differed in VASP by 0.04 eV, and 47 formation energies by 0.08 (root mean squares; 3 and 6% of that gap).", "lab_check": "No energy or level of this defect in an amorphous film was compared with a measurement, so those and their trends with composition are unchecked. In crystals, the enthalpies of making ZnCl₂, GaCl₃ and InCl₃ from their metals' oxides and Cl₂, with O₂ given off, were compared with measured ones, at 298 K and with r²SCAN's harmonic modes. HSE06's were 0.06 eV off for each Cl (a root mean square; 25% of these small enthalpies), within our bar of 0.2 eV, r²SCAN's 28%, DD-PBE0's 24% and HISS's 9%. HSE06's changes between metals were off by 12% of the measured changes, within our bar of 50%. None has dispersion, which would lower these open crystals, so errors may cancel there. HSE06's gap of amorphous InGaZnO₄ is 21% under measured ones, and DD-PBE0's and HISS's are 8 to 9% over.", "cell": {"atoms": "In12 Ga60 O108", "side_Å": 12.94, "film's_density_g/cm³": 5.5}, "site": "cell 7, site 94, an O that was chosen at random, apart from its cell's others", "cell's_gap_eV": {"r²SCAN": 2.04, "HSE06": 3.14, "DD-PBE0": 4.32, "HISS": 4.13, "HSE06, relaxed": 3.17}, "calculated_static_permittivity_in_the_correction": 11.8, "charges": [{"charge": "−1", "starting_structures": "45", "it_is": "a chloride ion", "its_anions": [{"atom": "Cl", "its_metals_(and_how_many_O_each_has)": "Ga at 2.28 Å (3 O), Ga at 2.52 Å (4 O)", "Bader_charge_e": -0.65}], "from_the_chosen_site_Å": 3.78, "film's_change": {"furthest_move": "Ga by 1.14 Å", "move_over_0.5_Å": "2 Ga, 1 In and 4 O", "bonds_broken": "1 In–O and 3 Ga–O", "bonds_made": "1 In–O and 4 Ga–O"}, "atoms_within_3.5_Å_xyz": "Cl 0.00 0.00 0.00; Ga 0.39 -2.24 -0.14; Ga 1.88 1.04 1.33; O 1.24 -0.90 -2.35; O 0.37 0.91 2.67; O -0.52 -2.49 1.42; O -0.14 2.15 -2.02; O -1.21 2.58 0.80; O 2.98 -0.21 0.38; O -2.64 -1.56 -0.12; Ga 0.16 3.04 -0.45; O -2.59 0.43 1.66; O 1.88 2.52 0.12; Ga -2.72 1.60 0.19; Ga 0.65 0.76 -3.00; Ga -2.19 -1.52 1.72; O -0.43 -2.92 -1.61; Ga 2.99 -0.44 -1.61; Ga -1.44 1.34 2.82; O 2.13 -2.74 -0.02", "its_own_atoms'_wavenumbers_cm⁻¹": [299, 213, 191], "formation_energy_eV": {"r²SCAN": -0.42, "HSE06": -0.2, "DD-PBE0": -0.69, "HISS": -0.51, "HSE06, relaxed": -0.23}, "of_which_the_images'_correction_in_r²SCAN_eV": 0.11, "to_add_for_a_free_energy_eV": {"against": "1 bar of Cl₂"}}], "notes": ["At charge −1, this is the form into which it settled while its hops were searched, 0.13 eV under the first search's lowest in r²SCAN.", "At charge −1, the film doesn't go back once the defect is undone, but in r²SCAN stays 0.09 eV over where it began."], "note_on_the_runs": "A run of rough relaxations has up to four, with the time of all and the steps of the longest.", "run_times": ["rough r²SCAN relaxations of a search, in our DFT code, 16 runs (180 to 181 atoms): 115 to 1,181 s each on 4 vCPUs (AMD EPYC, AMD EPYC 9755, Intel Xeon).", "relaxations with a learned potential, and not DFT (181 atoms): 9 s on one shared H100.", "r²SCAN relaxation and single point, in our DFT code, 3 runs (180 to 181 atoms): 210 to 263 s each on 8 vCPUs (AMD EPYC, AMD EPYC 9755).", "single points in HSE06, DD-PBE0, HISS, with the search for lower states, in our DFT code, 2 runs (181 atoms): 39 to 72 s each on one H100.", "HSE06 relaxation and single point, in our DFT code, 2 runs (181 atoms): 22 to 34 s each on one H100.", "r²SCAN force constants by finite differences, in our DFT code, 3 runs (180 to 181 atoms): 184 to 373 s each on 8 vCPUs (AMD EPYC, Intel Xeon).", "the molecule Cl₂ in each method, with its modes, in our DFT code (2 atoms): 158 s on 8 vCPUs (AMD EPYC).", "rough r²SCAN relaxations of a search, in our DFT code (180 atoms): 9 s on one H200.", "r²SCAN relaxation and single point, in our DFT code (180 atoms): 15 s on one H200.", "single points in HSE06, DD-PBE0, HISS, with the search for lower states, in our DFT code (180 atoms): 36 s on one H200.", "HSE06 relaxation and single point, in our DFT code (180 atoms): 20 s on one H200.", "single points in r²SCAN, HSE06, DD-PBE0, HISS, with the search for lower states, in our DFT code (180 atoms): 120 s on one H200.", "single points in HSE06, with the search for lower states, in our DFT code (180 atoms): 35 s on one H200."]}